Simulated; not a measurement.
{"formula": "La3IrS2", "space_group": "I4/mmm", "property": "optical response and colour of a metal", "method": {"name": "r²SCAN+rVV10", "program": "dft", "known_error": "In our tests on 21 metals, its reflectance near 633 nm missed the measured one by 4 percentage points in the median, but by 19 to 28 in copper, TiN and AuAl₂, and in an earlier test by 38 in VN."}, "notes": ["The spectrum is that of independent particles, without local fields or spin–orbit coupling. The free electrons' damping isn't calculated, but taken as 0.1 eV. The transitions between bands are smeared by 0.1 eV, and their lifetimes, which would smooth peaks and dips, are left out.", "A reflectance is a flat surface's at normal incidence, and the colour is that of its mirror reflection in daylight. They and ε are means over polarisations. The film is free-standing and has that mean ε, and the sunlight is AM1.5G. The sphere is far smaller than the wavelength, and a value for a range is a mean over photon energy. The dip is the lowest clear local minimum from 390 to 750 nm, and its place is only rough.", "r²SCAN+rVV10 misplaces the f levels of La, so the transitions from or to them are unreliable.", "The lowest plasmon is taken as the first energy at which ε₁ rises through zero with an ε₂ under 2, or under 5 if that zero is sharp. The strongest peak of energy loss can lie far higher. Over 8 eV ε₁ often grazes zero, so the plasmon can be many eV wide, and another zero could have counted. Its energy hasn't been tested against measurement."], "structure": {"cell": {"a": 4.216, "c": 17.501}, "sites": [["La", "2a", 0, 0, 0], ["La", "4e", 0, 0, 0.3412], ["Ir", "2b", 0, 0, 0.5], ["S", "4e", 0, 0, 0.1709]], "relaxed_in": "r²SCAN+rVV10", "starting_structure": "a calculated one from the Alexandria database"}, "values": {"unscreened_plasma_energy_of_free_electrons_eV": 3.83, "least_unscreened_plasma_energy_over_polarisations_eV": 2.84, "polarisation_of_plasmon_and_onset": "across c", "lowest_plasmon_eV": 11.52, "interband_onset_eV": null, "reflectance_percent": {"450 nm": 30, "550 nm": 33, "633 nm": 30, "650 nm": 30}, "permittivity_at_633_nm": {"ε1": 4.5, "ε2": 6.6}, "dip_in_reflectance": {"wavelength_nm": 480, "reflectance_percent": 29}, "interband_ε2": {"0.5 eV": 25, "0.75 eV": 12, "1 eV": 6.9, "1.25 eV": 3.9, "1.5 eV": 4.2, "2 eV": 6.3, "3 eV": 8.1, "5 eV": 6.6}, "colour_CIELAB": {"L*": 63, "a*": -1, "b*": 2, "C*": 2}, "sunlight_absorbed_by_an_opaque_piece_percent": 60, "daylight_through_a_10_nm_film_percent": 55, "width_of_hyperbolic_range_eV": 0.0, "absorption_of_a_small_sphere_in_water_um2_per_um3": {"400 to 700 nm": 14, "700 to 1350 nm": 14}, "mean_interband_ε2_from_800_to_2500_nm": 8.7}, "ground_state": {"method": "r²SCAN+rVV10", "program": "dft", "energy_above_hull_meV_per_atom": 30, "magnetic_order": "none"}, "notes_on_the_results": {"notes": ["The free electrons' plasma energy is 3.83 eV (4.2 across c and 2.8 along c). The plasmon is given for light polarised across c, where the crystal conducts best. That polarisation's ε₁ first rises through zero at 1.41 eV, but with an ε₂ of 5.0 that is too damped to count as a plasmon. The lowest zero that is sharp, or has little loss, is the plasmon at 11.52 eV. By axis, the lowest plasmons are: none under 8 eV (a zero at 1.41 eV is too damped) across c and 1.22 eV along c.", "Up to 8 eV, the mean ε₂ of the transitions between bands has local peaks of 6.6 at 1.9 eV, 10 at 3.3 eV and 10 at 6.0 eV. For light polarised across c, the ε₂ of the transitions between bands is already over 1 at 0.3 eV, the lowest energy that is looked at, so no onset is given. A clear window, in which it stays under 1 just above the plasmon, is looked for only where the plasmon lies under 5 eV.", "At 633 nm, by axis, ε is 3.4 + 9.1i across c and 6.7 + 1.7i along c. Depending on the polarisation, it reflects 35% across c and 21% along c, a contrast of 15 points by the unrounded values.", "Between 0.5 and 5 eV, a small sphere of it in water absorbs with its most prominent peak at 1.13 eV, where its cross-section for each volume is 27 μm² per μm³ and ε is −3.3 + 2.2i for the polarisation that absorbs most. By 5 eV that cross-section has risen further, to 41. The sphere's plasmon needs ε₁ near −3.5 and a small ε₂.", "From 5.93 eV to 6.20 eV, ε₁ is negative for one polarisation and positive for another, and that is the widest of several such stretches. But to count as hyperbolic it has to be larger in size than ε₂ in both, and no such range is 0.05 eV wide. Within that stretch it comes nearest at 6.00 eV, where ε is 1.7 + 9.2i across c and −2.4 + 12i along c."]}, "run_times": {"this_property": ["r²SCAN+rVV10 single point with independent-particle optics (6 atoms, 400 k-points, 85 empty bands): 19 min on 4 vCPUs (AMD EPYC)."]}}